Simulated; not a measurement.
{"title": "Co-reactant's ligand exchange, on β-Si₃N₄(0001) with 6.0 NH₂ and 6.0 NH per nm²: first HfCl₄ binds at N–H and loses Cl as HCl; and in this step NH₃ replaces the grafted group's Cl with NH₂, releasing HCl", "sort": "co-reactant's ligand exchange", "process": "Steps of this sort occur in a co-reactant's half-cycle of atomic layer deposition. These molecules and this surface are one of many combinations that were calculated for comparison, and need not be a working process.", "equation": "N–HfCl₃* + NH₃ → N–HfCl₂(NH₂)* + HCl", "notation": "A star marks what is bound to the surface. The atoms before a grafted atom count the surface's hydrogens that its ligands have taken, and it may be bonded to more.", "surface": "β-Si₃N₄(0001) with 6.0 NH₂ and 6.0 NH per nm², carrying the product of N–H* + HfCl₄ → N–HfCl₃* + HCl. Its Hf atom is bonded to one N and three NH₂ of the face's own", "molecules": ["HfCl₄, hafnium tetrachloride", "NH₃, ammonia", "HCl, hydrogen chloride"], "series": [{"series": "on several surfaces: first HfCl₄ binds at X–H and loses Cl as HCl; and in this step NH₃ replaces the grafted group's Cl with NH₂, releasing HCl", "what_changes": "the surface", "here": "β-Si₃N₄(0001) with 6.0 NH₂ and 6.0 NH per nm²"}, {"series": "on β-Si₃N₄(0001) with 6.0 NH₂ and 6.0 NH per nm²: first MCl₄ binds at N–H and loses Cl as HCl; and in this step NH₃ replaces the grafted group's Cl with NH₂, releasing HCl", "what_changes": "the central atom M", "here": "Hf"}, {"series": "on β-Si₃N₄(0001) with 6.0 NH₂ and 6.0 NH per nm²: first HfL₄ binds at N–H and loses L as HL; and in this step NH₃ replaces the grafted group's L with NH₂, releasing HL", "what_changes": "the ligand L", "here": "Cl"}, {"series": "on β-Si₃N₄(0001) with 6.0 NH₂ and 6.0 NH per nm²: first HfCl₄ binds at N–H and loses Cl as HCl; and in this step HY replaces the grafted group's Cl with Y, releasing HCl", "what_changes": "the molecule HY", "here": "NH₃"}, {"series": "on β-Si₃N₄(0001) with 6.0 NH₂ and 6.0 NH per nm²: first HfCl₄ binds at N–H and loses Cl as HCl; and in this step NH₃ replaces the grafted group's Cl with NH₂, releasing HCl, with or without a helper, whose own adsorption counts in energies from the gas", "what_changes": "the helping molecule", "here": "none"}, {"series": "on β-Si₃N₄(0001) with 6.0 NH₂ and 6.0 NH per nm²: NH₃ replaces one Cl of grafted HfCl₄ after another", "what_changes": "the number of ligands already replaced", "here": 0}], "method": {"slab": "The slab was cut from the bulk crystal, with five atomic planes. Its lowest layers are held at the bulk's places, and their cut bonds are capped with H. Its top was annealed with the learned potential PET-MAD-S 1.6, and r²SCAN+rVV10 then chose among several forms. The cell has r²SCAN+rVV10's own lattice constants. The crystal's own narrow channels run straight through the slab, to its held back. For this record DFT relaxed all but the 60 held atoms of the slab's 162 (HfSi₄₅N₆₉H₄₄Cl₃), in a periodic cell of 13.16 by 13.16 Å at 120° (1.50 nm²) that is 25 Å high.", "dft": "Plane-wave PAW DFT in our DFT code, with a cutoff of 510 eV (around which the plane waves fade out), the Γ point alone, Gaussian smearing of 0.01 eV and a dipole correction. Each gas is one molecule in a box, at the same cutoff. Structures were converged on r²SCAN+rVV10's own forces, to 0.03 eV/Å unless a doubt says otherwise, by our optimiser, in which a learned potential only chooses the next point. Each energy is then a single point with a search for lower electronic states, magnetic ones included. The values in HSE06-D3(BJ), rev-vdW-DF2, RPBE and ωB97M-V are such single points on r²SCAN+rVV10's structures, and not those methods' own minima or saddles. RPBE has no dispersion term, so can put a state that dispersion binds, as it does a large adsorbed molecule, far too high.", "search": "Paths were searched with the potential PET-MAD (PET-MAD-S 1.6, learned from r²SCAN without spin), with D3(BJ) added. From 9 choices of reacting atoms it relaxed 310 poses with the bonds half made, tried to climb from 52 of them to saddles, and drove the bonds from 30 other starts, and found 37 paths, repeats included. The choices were of these sorts: at the grafted Hf, with the molecule's hydrogen going straight to the Cl; at the grafted Hf, with the proton brought to an NH bonded to two Si. A second learned potential made 149 further searches for saddles and relaxed 200 poses of the adsorbed gas. The path that is given began as the second potential's proposal. 11 of the lowest paths were then tried in DFT. The record gives one that runs downhill from the gas if there is one, and otherwise the lowest, preferring those without side reactions. Each saddle has a negative curvature in DFT, and was followed down on both sides. A lower path, or another reaction altogether, may exist. Any barrier between the gas and the path's start wasn't searched for in DFT.", "zero_point_terms": "They are harmonic, from the vibrations of 10 atoms at and around the reacting bonds, with all the others held. Each is for r²SCAN+rVV10's own states, and needn't suit a method whose value is between others.", "warnings": "The optimiser's points go through the program's interface for dynamics, which can warn of a trajectory's energy whenever the search jumps to an unrelated structure. A real change of electronic state at a given structure shows against its single point, and is then listed as a doubt."}, "known_errors": ["This sort of step missed our check against measurements. Against 4 measured apparent activation energies, of silanes with silica's OH and of water with Al–CH₃, with zero-point terms added, r²SCAN+rVV10 was off by 0.27 eV on average (31% of their mean size), and too low in 2. On the same structures the error was 0.26 eV (30%) in HSE06-D3(BJ), 0.28 eV (33%) in rev-vdW-DF2, 0.48 eV (56%) in RPBE. Of 5 differences over 0.3 eV between those cases, r²SCAN+rVV10 had the right sign in 3, and was off by 0.45 eV (55%) on average. One reference was measured in supercritical CO₂, and one is our slope through two measured rates. No barrier of a metal precursor, or on a nitride, was checked. As a rough test of energies, one molecule's ligand exchanges in r²SCAN+rVV10 released this share of a whole cycle's measured heat, which includes the film's condensation: 72% for Al₂O₃.", "In 97 random steps of this kind, searched with one potential, a second search with twice the tries found a path more than 0.1 eV lower, or one with no barrier, in 16, where barriers averaged 0.9 eV. Three slower ones hadn't ended, and neither search can find a mechanism that wasn't among its routes.", "On our structures, mostly of non-metals, VASP's single points repeated 133 of r²SCAN+rVV10's barriers to 0.008 eV on average (1% of their mean size), and 159 reaction energies to 0.012 eV (1%). A finer k-mesh moved such values by under 0.01 eV on average (under 1%), and by 0.17 eV at most.", "Energies are electronic ones, extrapolated to no smearing, with no zero-point, thermal or entropy terms and no spin–orbit coupling. They hold for this slab and coverage, and the slab's size wasn't varied for this case."], "reacting_bonds": {"site_and_mechanism": "at the grafted Hf, with the proton brought to an NH bonded to two Si (as the search began, since a pair that it drew together doesn't meet on the path)", "bonds_to_form": ["Hf159–N163"], "bonds_to_break": ["N163–H164", "Hf159–Cl160"], "pairs_that_the_search_drew_together": ["H164–Cl160", "H164–N103"]}, "outcome": "Three saddles were found on the path. The path's largest rise is from the adsorbed complex to the products apart.", "values": [{"quantity": "barrier", "definition": "The energy of saddle 1 less that of the adsorbed complex. It's the path's largest rise from a minimum to a later saddle. The path itself starts 0.10 eV above the latter, and no barrier between those two was calculated. In ωB97M-V, another of the path's saddles or minima gives a larger value, which is the one given.", "eV": {"r²SCAN+rVV10": 1.36, "HSE06-D3(BJ)": 1.45, "rev-vdW-DF2": 1.38, "RPBE": 1.47, "ωB97M-V": 1.34}, "agreement": "The slab's 4 methods with dispersion span 0.11 eV, or 8% of r²SCAN+rVV10's value.", "zero_point_term_to_add_eV": {"r²SCAN+rVV10": 0.04}}, {"quantity": "saddle's energy from the gas", "definition": "The energy of saddle 1 less that of the reactants apart. It's negative where the saddle lies below the gas's level. In ωB97M-V, another of the path's saddles or minima gives a larger value, which is the one given.", "eV": {"r²SCAN+rVV10": 0.84, "HSE06-D3(BJ)": 0.9, "rev-vdW-DF2": 0.88, "RPBE": 1.28, "ωB97M-V": 0.85}, "agreement": "The slab's 4 methods with dispersion agree on the sign, and span 0.06 eV, or 7% of r²SCAN+rVV10's value. RPBE, without dispersion, has the same sign as r²SCAN+rVV10.", "zero_point_term_to_add_eV": {"r²SCAN+rVV10": 0.1}}, {"quantity": "reverse barrier, out of an earlier well", "definition": "The energy of saddle 1 less that of intermediate 3. It's the largest such rise on the way back from the path's end. Intermediate 3 comes before the step's own change is complete, and from the path's end back to it the largest rise is only 0.18 eV in r²SCAN+rVV10.", "eV": {"r²SCAN+rVV10": 1.08, "HSE06-D3(BJ)": 1.13, "rev-vdW-DF2": 1.07, "RPBE": 1.01, "ωB97M-V": 0.98}, "agreement": "The slab's 4 methods with dispersion span 0.15 eV, or 14% of r²SCAN+rVV10's value.", "zero_point_term_to_add_eV": {"r²SCAN+rVV10": 0.0}}, {"quantity": "largest rise", "definition": "Each method's own largest rise from one state to a later one, between the reactants and the products, among the states that it calculated. In r²SCAN+rVV10 it's from the adsorbed complex to the products apart.", "eV": {"r²SCAN+rVV10": 1.73, "HSE06-D3(BJ)": 1.79, "rev-vdW-DF2": 1.65, "RPBE": 1.47, "ωB97M-V": 1.71}, "agreement": "The slab's 4 methods with dispersion span 0.14 eV, or 8% of r²SCAN+rVV10's value.", "zero_point_term_to_add_eV": {"r²SCAN+rVV10": -0.16}}, {"quantity": "adsorption energy", "definition": "The energy of the adsorbed complex less that of the reactants apart. It's negative where the gas binds, before it reacts. Only places near the reacting sites were searched.", "eV": {"r²SCAN+rVV10": -0.52, "HSE06-D3(BJ)": -0.55, "rev-vdW-DF2": -0.51, "RPBE": -0.19, "ωB97M-V": -0.49}, "agreement": "The slab's 4 methods with dispersion agree on the sign, and span 0.06 eV, or 12% of r²SCAN+rVV10's value. RPBE, without dispersion, has the same sign as r²SCAN+rVV10.", "zero_point_term_to_add_eV": {"r²SCAN+rVV10": 0.06}}, {"quantity": "reaction energy", "definition": "The energy of the products apart less that of the reactants apart. It's negative where the step releases energy. The surface after was relaxed from this path's end, and may not be in its lowest form.", "eV": {"r²SCAN+rVV10": 1.21, "HSE06-D3(BJ)": 1.24, "rev-vdW-DF2": 1.14, "RPBE": 1.19, "ωB97M-V": 1.22}, "agreement": "The slab's 4 methods with dispersion agree on the sign, and span 0.10 eV, or 8% of r²SCAN+rVV10's value. RPBE, without dispersion, has the same sign as r²SCAN+rVV10.", "zero_point_term_to_add_eV": {"r²SCAN+rVV10": -0.09}}, {"quantity": "reaction energy before anything leaves", "definition": "The energy of the path's end less that of the reactants apart.", "eV": {"r²SCAN+rVV10": 0.66, "HSE06-D3(BJ)": 0.68, "rev-vdW-DF2": 0.61, "RPBE": 0.98, "ωB97M-V": 0.77}, "agreement": "The slab's 4 methods with dispersion agree on the sign, and span 0.16 eV, or 24% of r²SCAN+rVV10's value. RPBE, without dispersion, has the same sign as r²SCAN+rVV10.", "zero_point_term_to_add_eV": {"r²SCAN+rVV10": -0.06}}, {"quantity": "desorption energy of what leaves", "definition": "The energy of the products apart less that of the path's end. It includes the surface's relaxation afterwards, and no barrier to it was searched for.", "eV": {"r²SCAN+rVV10": 0.55, "HSE06-D3(BJ)": 0.56, "rev-vdW-DF2": 0.53, "RPBE": 0.22, "ωB97M-V": 0.45}, "agreement": "The slab's 4 methods with dispersion agree on the sign, and span 0.11 eV, or 20% of r²SCAN+rVV10's value. RPBE, without dispersion, has the same sign as r²SCAN+rVV10.", "zero_point_term_to_add_eV": {"r²SCAN+rVV10": -0.04}}], "rate_constants": {"about": "log₁₀ of rates in s⁻¹ over one saddle at one site, by harmonic transition-state theory. Each takes its method's energies, and r²SCAN+rVV10's quantum vibrations of the atoms that the zero-point terms cover, with those under 50 cm⁻¹ raised to that. The spread is that of the methods with dispersion. It isn't the whole error, since tunnelling, other paths, anharmonic motion and the other atoms' entropy are left out. None is given where a barrier is too low for the theory, or from a molecule that the method binds by under 3kT. They haven't been checked against measurements, and aren't rates of growth or etching.", "tables": [{"of": "From the gas over saddle 1. It's for a free site and an ideal gas at 1 Torr, and holds while adsorbed molecules mostly desorb again. None is given where they would mostly fill the site. The products lie above this saddle, so the whole step can be far slower.", "rates": [{"celsius": 100, "log10_per_second": {"r²SCAN+rVV10": -10.7, "HSE06-D3(BJ)": -11.5, "rev-vdW-DF2": -11.1, "RPBE": -16.6, "ωB97M-V": -10.5}, "spread_in_decades": 1.0}, {"celsius": 200, "log10_per_second": {"r²SCAN+rVV10": -8.0, "HSE06-D3(BJ)": -8.6, "rev-vdW-DF2": -8.3, "RPBE": -12.6, "ωB97M-V": -7.9}, "spread_in_decades": 0.7}, {"celsius": 300, "log10_per_second": {"r²SCAN+rVV10": -6.2, "HSE06-D3(BJ)": -6.8, "rev-vdW-DF2": -6.5, "RPBE": -10.1, "ωB97M-V": -6.2}, "spread_in_decades": 0.6}, {"celsius": 400, "log10_per_second": {"r²SCAN+rVV10": -5.0, "HSE06-D3(BJ)": -5.4, "rev-vdW-DF2": -5.2, "RPBE": -8.2, "ωB97M-V": -4.9}, "spread_in_decades": 0.5}]}, {"of": "From the adsorbed complex over saddle 1. The molecule can desorb instead, so this doesn't rank gases by how readily they react. The products lie above this saddle, so the whole step can be far slower.", "rates": [{"celsius": 100, "log10_per_second": {"r²SCAN+rVV10": -7.4, "HSE06-D3(BJ)": -8.6, "rev-vdW-DF2": -7.6, "RPBE": -8.8, "ωB97M-V": -6.9}, "spread_in_decades": 1.7}, {"celsius": 200, "log10_per_second": {"r²SCAN+rVV10": -3.4, "HSE06-D3(BJ)": -4.3, "rev-vdW-DF2": -3.6, "RPBE": -4.5, "ωB97M-V": -3.0}, "spread_in_decades": 1.3}, {"celsius": 300, "log10_per_second": {"r²SCAN+rVV10": -0.8, "HSE06-D3(BJ)": -1.6, "rev-vdW-DF2": -1.0, "RPBE": null, "ωB97M-V": -0.5}, "spread_in_decades": 1.1}, {"celsius": 400, "log10_per_second": {"r²SCAN+rVV10": 1.0, "HSE06-D3(BJ)": 0.3, "rev-vdW-DF2": 0.8, "RPBE": null, "ωB97M-V": 1.2}, "spread_in_decades": 0.9}]}, {"of": "Backwards from intermediate 3 over saddle 1.", "rates": [{"celsius": 100, "log10_per_second": {"r²SCAN+rVV10": -2.1, "HSE06-D3(BJ)": -2.9, "rev-vdW-DF2": -2.1, "RPBE": -1.2, "ωB97M-V": -0.9}, "spread_in_decades": 2.0}, {"celsius": 200, "log10_per_second": {"r²SCAN+rVV10": 1.0, "HSE06-D3(BJ)": 0.4, "rev-vdW-DF2": 1.1, "RPBE": 1.7, "ωB97M-V": 2.0}, "spread_in_decades": 1.6}, {"celsius": 300, "log10_per_second": {"r²SCAN+rVV10": 3.0, "HSE06-D3(BJ)": 2.5, "rev-vdW-DF2": 3.1, "RPBE": 3.6, "ωB97M-V": 3.9}, "spread_in_decades": 1.4}, {"celsius": 400, "log10_per_second": {"r²SCAN+rVV10": 4.5, "HSE06-D3(BJ)": 4.1, "rev-vdW-DF2": 4.5, "RPBE": 5.0, "ωB97M-V": 5.2}, "spread_in_decades": 1.1}]}]}, "notes": ["Where two minima follow each other on the path, the saddle between them wasn't located. They can differ in conformation or in bonding.", "A separate search over sites and conformers found no product of this equation alone that lies more than 0.05 eV below this path's.", "The first search's path had its top at +0.99 eV from the reactants apart in r²SCAN+rVV10, and a saddle at which none of the step's bonds was clearly changing. So the search was repeated from another seed. This record gives the second path. The first's last energy is +1.30 eV."], "states": {"about": "All of these are r²SCAN+rVV10's, unless a key names another method. An atom's number is its place in the cell, and a bonded neighbour is any atom within about 1.3 times the sum of the covalent radii, which at a saddle can be a mere contact. Energies count from the surface before the step, with any arriving gas far away. An imaginary wavenumber is from DFT's curvature along a direction that the optimiser's model gave, so its size is a lower limit. Stiff vibrations are the harmonic ones above 1300 cm⁻¹, of the atoms around the reacting bonds alone. A slab's gap and edges are those of the whole thin slab at its k-points, surface states and underside included, so they aren't the material's own. Where a molecule has no bound empty level, its LUMO is a state of its box. The dipole is the whole cell's, and is positive where its positive end is on top.", "in_order": [{"state": "the surface before the step", "is": "a minimum", "lengths_Å": {"Hf159–Cl160": 2.44}, "stiff_vibrations_per_cm": [3519], "bonded_neighbours_Å": {"N103": "H127 1.01, Si93 1.71, Si67 1.71", "Hf159": "N97 2.10, N143 2.41, N133 2.42, N151 2.51, Cl160 2.44, Cl162 2.50, Cl161 2.52, Si86 2.88", "Cl160": "Hf159 2.44"}, "bader_charges_e": {"N103": -2.01, "Hf159": 2.52, "Cl160": -0.7}, "gap_eV": {"r²SCAN+rVV10": 3.57, "HSE06-D3(BJ)": 4.56}, "band_edges_from_the_vacuum_eV": {"r²SCAN+rVV10": {"highest_filled": -5.91, "lowest_empty": -2.34}, "HSE06-D3(BJ)": {"highest_filled": -6.52, "lowest_empty": -1.96}}, "dipole_e_Å": -0.63}, {"state": "the arriving gas", "is": "a molecule of NH₃", "lengths_Å": {"N163–H164": 1.01}, "stiff_vibrations_per_cm": [1669, 1671, 3472, 3592, 3593], "bonded_neighbours_Å": {"N163": "H165 1.01, H164 1.01, H166 1.01", "H164": "N163 1.01"}, "bader_charges_e": {"N163": -1.05, "H164": 0.35}, "homo_lumo_gap_eV": {"r²SCAN+rVV10": 6.23, "HSE06-D3(BJ)": 6.76}}, {"state": "the adsorbed complex", "is": "a minimum off the path, the lowest that was found with the gas whole, which may lie at another site", "energy_eV": -0.52, "lengths_Å": {"N163–H164": 1.02, "N163–H149": 2.15, "H166–Cl162": 2.69}, "stiff_vibrations_per_cm": [1655, 1677, 3165, 3433, 3531, 3566], "bonded_neighbours_Å": {"H149": "N143 1.03", "Cl162": "Hf159 2.47", "N163": "H165 1.01, H164 1.02, H166 1.02", "H164": "N163 1.02", "H166": "N163 1.02"}, "bader_charges_e": {"H149": 0.43, "Cl162": -0.71, "N163": -1.11, "H164": 0.38, "H166": 0.39, "sum over the atoms from the gas": 0.01}, "gap_eV": {"r²SCAN+rVV10": 3.55, "HSE06-D3(BJ)": 4.54}, "dipole_e_Å": -0.39}, {"state": "the path's start", "is": "a minimum", "energy_eV": -0.42, "lengths_Å": {"Hf159–N163": 5.02, "N163–H164": 1.01, "Hf159–Cl160": 2.44, "H164–Cl160": 5.66, "H164–N103": 8.0}}, {"state": "saddle 1", "is": "a saddle", "energy_eV": 0.84, "lengths_Å": {"Hf159–N163": 2.96, "N163–H164": 1.01, "Hf159–Cl160": 2.59, "H164–Cl160": 2.47, "H164–N103": 4.06}, "angles_deg": {"H164–N163–Hf159": 105, "Cl160–Hf159–N163": 60}, "imaginary_wavenumber_per_cm": 133, "stiff_vibrations_per_cm": [1614, 1643, 3423, 3540, 3550, 3599], "bonded_neighbours_Å": {"N103": "H127 1.01, Si93 1.71, Si67 1.71", "Hf159": "N97 2.17, N143 2.37, N133 2.44, N151 2.66, Cl161 2.49, Cl162 2.54, Cl160 2.59", "Cl160": "Hf159 2.59", "N163": "H164 1.01, H165 1.02, H166 1.02", "H164": "N163 1.01"}, "bader_charges_e": {"N103": -2.0, "Hf159": 2.54, "Cl160": -0.72, "N163": -1.11, "H164": 0.4}, "gap_eV": {"r²SCAN+rVV10": 3.53, "HSE06-D3(BJ)": 4.54}, "dipole_e_Å": -0.63}, {"state": "intermediate 1", "is": "a minimum", "energy_eV": -0.1, "lengths_Å": {"Hf159–N163": 2.27, "N163–H164": 1.01, "Hf159–Cl160": 2.57, "H164–Cl160": 2.43, "H164–N103": 3.7}, "other_bonds_since_the_reactants": "N151–Hf159 parted"}, {"state": "saddle 2", "is": "a saddle", "energy_eV": 0.17, "lengths_Å": {"Hf159–N163": 2.23, "N163–H164": 1.02, "Hf159–Cl160": 3.3, "H164–Cl160": 2.22, "H164–N103": 3.66}, "angles_deg": {"H164–N163–Hf159": 109, "Cl160–Hf159–N163": 61}, "imaginary_wavenumber_per_cm": 76, "stiff_vibrations_per_cm": [1584, 1659, 3029, 3344, 3513, 3519], "bonded_neighbours_Å": {"N103": "H127 1.01, Si93 1.71, Si67 1.71", "Hf159": "N97 2.15, N143 2.22, N163 2.23, N133 2.34, Cl161 2.43, Cl162 2.44", "Cl160": "none", "N163": "H166 1.01, H164 1.02, H165 1.04, Hf159 2.23", "H164": "N163 1.02"}, "bader_charges_e": {"N103": -2.03, "Hf159": 2.53, "Cl160": -0.79, "N163": -1.27, "H164": 0.45}, "gap_eV": {"r²SCAN+rVV10": 3.79, "HSE06-D3(BJ)": 4.78}, "dipole_e_Å": -1.0, "other_bonds_since_the_reactants": "N151–Hf159 parted"}, {"state": "intermediate 2", "is": "a minimum", "energy_eV": -0.18, "lengths_Å": {"Hf159–N163": 2.22, "N163–H164": 1.03, "Hf159–Cl160": 4.23, "H164–Cl160": 2.24, "H164–N103": 3.71}, "other_bonds_since_the_reactants": "N151–Hf159 parted"}, {"state": "intermediate 3", "is": "a minimum", "energy_eV": -0.23, "lengths_Å": {"Hf159–N163": 2.28, "N163–H164": 1.05, "Hf159–Cl160": 4.39, "H164–Cl160": 2.02, "H164–N103": 4.07}, "stiff_vibrations_per_cm": [1334, 1613, 1631, 2883, 3430, 3528, 3547], "bonded_neighbours_Å": {"N103": "H127 1.01, Si67 1.71, Si93 1.72", "Hf159": "N97 2.09, N143 2.27, N163 2.28, N133 2.37, N151 2.68, Cl162 2.42, Cl161 2.53, Si86 2.87", "Cl160": "none", "N163": "H165 1.02, H166 1.02, H164 1.05, Hf159 2.28", "H164": "N163 1.05"}, "bader_charges_e": {"N103": -2.02, "Hf159": 2.54, "Cl160": -0.8, "N163": -1.23, "H164": 0.48}, "gap_eV": {"r²SCAN+rVV10": 3.54, "HSE06-D3(BJ)": 4.55}, "dipole_e_Å": -0.89}, {"state": "saddle 3", "is": "a saddle", "energy_eV": 0.84, "lengths_Å": {"Hf159–N163": 2.06, "N163–H164": 2.59, "Hf159–Cl160": 4.47, "H164–Cl160": 1.3, "H164–N103": 4.95}, "angles_deg": {"H164–N163–Hf159": 91, "Cl160–Hf159–N163": 49}, "imaginary_wavenumber_per_cm": 289, "stiff_vibrations_per_cm": [1558, 2709, 3354, 3507, 3599], "bonded_neighbours_Å": {"N103": "H127 1.02, Si93 1.71, Si67 1.71", "Hf159": "N163 2.06, N97 2.13, N143 2.32, N133 2.49, N151 2.58, Cl162 2.50, Cl161 2.53, Si86 2.92", "Cl160": "H164 1.30", "N163": "H166 1.01, H165 1.01, Hf159 2.06", "H164": "Cl160 1.30"}, "bader_charges_e": {"N103": -2.06, "Hf159": 2.54, "Cl160": -0.37, "N163": -1.32, "H164": 0.35}, "gap_eV": {"r²SCAN+rVV10": 4.19, "HSE06-D3(BJ)": 4.83}, "dipole_e_Å": -0.51}, {"state": "the path's end", "is": "a minimum", "energy_eV": 0.66, "lengths_Å": {"Hf159–N163": 2.1, "N163–H164": 3.81, "Hf159–Cl160": 4.62, "H164–Cl160": 1.35, "H164–N103": 5.28}, "stiff_vibrations_per_cm": [1562, 2041, 3132, 3471, 3551], "bonded_neighbours_Å": {"N103": "H127 1.03, Si93 1.71, Si67 1.71", "Hf159": "N163 2.10, N97 2.10, N143 2.30, N133 2.51, N151 2.52, Cl161 2.53, Cl162 2.57, Si86 2.93", "Cl160": "H164 1.35", "N163": "H166 1.02, H165 1.02, Hf159 2.10", "H164": "Cl160 1.35"}, "bader_charges_e": {"N103": -2.08, "Hf159": 2.55, "Cl160": -0.47, "N163": -1.31, "H164": 0.39}, "gap_eV": {"r²SCAN+rVV10": 3.91, "HSE06-D3(BJ)": 4.9}, "dipole_e_Å": -0.53}, {"state": "the surface after the step", "is": "a minimum", "lengths_Å": {"Hf159–N163": 2.11}, "stiff_vibrations_per_cm": [1563, 3131, 3468, 3548], "bonded_neighbours_Å": {"N103": "H127 1.03, Si93 1.71, Si67 1.71", "Hf159": "N163 2.11, N97 2.11, N143 2.31, N133 2.52, N151 2.55, Cl162 2.50, Cl161 2.54", "N163": "H166 1.02, H165 1.02, Hf159 2.11"}, "bader_charges_e": {"N103": -2.08, "Hf159": 2.54, "N163": -1.31}, "gap_eV": {"r²SCAN+rVV10": 4.03, "HSE06-D3(BJ)": 4.79}, "band_edges_from_the_vacuum_eV": {"r²SCAN+rVV10": {"highest_filled": -5.6, "lowest_empty": -1.56}, "HSE06-D3(BJ)": {"highest_filled": -6.2, "lowest_empty": -1.41}}, "dipole_e_Å": -0.37}, {"state": "the leaving gas", "is": "a molecule of HCl", "lengths_Å": {"H164–Cl160": 1.28}, "stiff_vibrations_per_cm": [2972], "bonded_neighbours_Å": {"Cl160": "H164 1.28", "H164": "Cl160 1.28"}, "bader_charges_e": {"Cl160": -0.29, "H164": 0.29}, "homo_lumo_gap_eV": {"r²SCAN+rVV10": 7.77, "HSE06-D3(BJ)": 8.29}}]}, "structures": {"about": "Positions in Å of the reacting groups and the atoms that hold them, with the vacuum along +z. The slab is periodic in its plane, so two bonded atoms may be printed a cell apart. The minima and saddles are r²SCAN+rVV10's.", "the path's start": "Si67 -3.92 11.21 11.55; Si93 -5.44 8.96 13.02; N103 -4.43 10.34 12.93; H127 -3.90 10.61 13.75; Hf159 -0.34 10.12 15.07; Cl160 -2.24 11.26 16.08; N163 2.08 14.28 16.50; H164 1.88 14.97 17.21; H165 1.94 13.37 16.94; H166 3.07 14.35 16.31", "saddle 1": "Si67 -3.91 11.20 11.55; Si93 -5.45 8.96 13.02; N103 -4.45 10.34 12.92; H127 -3.95 10.64 13.75; Hf159 -0.42 10.01 15.20; Cl160 -2.16 9.81 17.09; N163 -2.00 12.38 16.01; H164 -2.90 12.02 16.28; H165 -1.43 12.37 16.86; H166 -2.11 13.35 15.73", "saddle 2": "Si67 -3.91 11.20 11.56; Si93 -5.47 8.95 13.01; N103 -4.43 10.31 12.93; H127 -4.24 10.78 13.80; Hf159 -0.46 9.51 15.16; Cl160 -3.18 9.66 17.03; N163 -1.79 11.28 14.97; H164 -2.40 11.33 15.79; H165 -1.14 12.08 14.86; H166 -2.37 11.24 14.13", "saddle 3": "Si67 -3.92 11.20 11.55; Si93 -5.46 8.96 13.01; N103 -4.48 10.36 12.93; H127 -4.47 10.99 13.73; Hf159 -0.44 10.07 15.08; Cl160 -3.90 8.55 17.48; N163 -1.99 11.08 16.00; H164 -2.67 8.96 17.32; H165 -1.80 11.72 16.76; H166 -2.99 11.05 15.86", "the path's end": "Si67 -3.93 11.20 11.55; Si93 -5.46 8.96 13.00; N103 -4.49 10.36 12.94; H127 -4.72 11.04 13.67; Hf159 -0.49 10.15 15.03; Cl160 -3.69 7.59 17.16; N163 -2.10 11.31 15.73; H164 -2.36 7.72 16.98; H165 -1.85 12.00 16.44; H166 -2.95 10.86 16.05"}, "run_times": ["search for the lowest product with the learned potential PET-MAD and D3(BJ), 2 runs (164 to 166 atoms): 511 to 519 s each on 16 vCPUs (AMD EPYC, Intel Xeon).", "first guesses at the step's saddles with the learned potential PET-MAD and D3(BJ), 3 runs (164 to 166 atoms): 559 to 988 s each on 16 vCPUs (AMD EPYC).", "relaxations with a learned potential, and not DFT, 4 runs (162 to 166 atoms): 27 to 37 s each on one shared H100.", "checks of the proposed structures with the learned potential PET-MAD and D3(BJ), 4 runs (164 to 166 atoms): 44 to 478 s each on 8 vCPUs (AMD EPYC).", "r²SCAN+rVV10 relaxation in our DFT code, with the learned potential PET-MAD choosing the steps, 19 runs (159 to 166 atoms): 32 to 81 s each on 16 vCPUs (AMD EPYC).", "r²SCAN+rVV10 single point in our DFT code, with a search for lower electronic states, 33 runs (159 to 166 atoms): 38 to 232 s each on 16 vCPUs (AMD EPYC, Intel Xeon).", "r²SCAN+rVV10 relaxation of a molecule in our DFT code, with the learned potential PET-MAD choosing the steps, 4 runs (2 to 5 atoms): 14 to 22 s each on 8 vCPUs (AMD EPYC, Intel Xeon).", "r²SCAN+rVV10 single point of a molecule in our DFT code, with a search for lower electronic states, 4 runs (2 to 5 atoms): 14 to 41 s each on 8 vCPUs (AMD EPYC, Intel Xeon).", "search for the step's paths with the learned potential PET-MAD and D3(BJ), 2 runs (166 atoms): 12,875 to 22,532 s each on 16 vCPUs (AMD EPYC, Intel Xeon).", "searches for saddles and their ends with a learned potential, and not DFT, 6 runs (166 atoms): 14 to 353 s each on one shared H100.", "turning groups about their bonds, with no energies, 2 runs: 3 to 4 s each on 4 vCPUs (AMD EPYC).", "r²SCAN+rVV10 search for saddles and their ends in our DFT code, with the learned potential PET-MAD choosing the steps, 2 runs (166 atoms): 2,591 to 2,600 s each on 16 vCPUs (AMD EPYC).", "rev-vdW-DF2 single point in our DFT code, with a search for lower electronic states, 3 runs (162 to 166 atoms): 56 to 65 s each on 16 vCPUs (AMD EPYC).", "RPBE single point in our DFT code, with a search for lower electronic states, 3 runs (162 to 166 atoms): 37 to 44 s each on 16 vCPUs (AMD EPYC).", "HSE06-D3(BJ) single point in our DFT code, with a search for lower electronic states, 2 runs (164 to 166 atoms): 16 to 22 s each on one H200.", "ωB97M-V single point in our DFT code, with a search for lower electronic states, 3 runs (162 to 166 atoms): 32 to 45 s each on one H200.", "rev-vdW-DF2 single point of a molecule in our DFT code, with a search for lower electronic states, 3 runs (2 to 4 atoms): 11 to 27 s each on 8 vCPUs (AMD EPYC, Intel Xeon).", "RPBE single point of a molecule in our DFT code, with a search for lower electronic states, 3 runs (2 to 4 atoms): 7 to 17 s each on 8 vCPUs (AMD EPYC, Intel Xeon).", "HSE06-D3(BJ) single point of a molecule in our DFT code, with a search for lower electronic states, 3 runs (2 to 4 atoms): 15 to 31 s each on 8 vCPUs (AMD EPYC, Intel Xeon).", "ωB97M-V single point of a molecule in our DFT code, with a search for lower electronic states, 3 runs (2 to 4 atoms): 38 to 73 s each on 8 vCPUs (AMD EPYC, Intel Xeon).", "HSE06-D3(BJ) single point in our DFT code, with a search for lower electronic states (162 atoms): 15 s on one H100.", "rev-vdW-DF2 single points on 5 structures in our DFT code, with a search for lower electronic states (166 atoms): 259 s on 16 vCPUs (AMD EPYC).", "RPBE single points on 5 structures in our DFT code, with a search for lower electronic states (166 atoms): 178 s on 16 vCPUs (AMD EPYC).", "HSE06-D3(BJ) single points on 5 structures in our DFT code, with a search for lower electronic states (166 atoms): 62 s on one H200.", "ωB97M-V single points on 5 structures in our DFT code, with a search for lower electronic states (166 atoms): 158 s on one H200.", "r²SCAN+rVV10 force constants by finite differences in our DFT code, 14 runs (162 to 166 atoms): 364 to 1,023 s each on 16 vCPUs (AMD EPYC, Intel Xeon).", "r²SCAN+rVV10 force constants by finite differences in our DFT code, 3 runs (2 to 4 atoms): 36 to 64 s each on 8 vCPUs (AMD EPYC, Intel Xeon).", "rev-vdW-DF2 single points on 6 structures in our DFT code, with a search for lower electronic states (166 atoms): 425 s on 16 vCPUs (AMD EPYC).", "RPBE single points on 6 structures in our DFT code, with a search for lower electronic states (166 atoms): 266 s on 16 vCPUs (AMD EPYC).", "HSE06-D3(BJ) single points on 6 structures in our DFT code, with a search for lower electronic states (166 atoms): 109 s on one H200.", "ωB97M-V single points on 6 structures in our DFT code, with a search for lower electronic states (166 atoms): 232 s on one H200."]}